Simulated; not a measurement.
{"formula": "BaZn2P2", "space_group": "I4/mmm", "property": "lattice thermal conductivity", "of": {"temperature_K": 300}, "method": {"name": "the phonons' Boltzmann equation with three-phonon, four-phonon and isotope scattering, and wave-like tunnelling between branches, on forces from r²SCAN", "program": "The DFT code, phono3py 4.13 and FourPhonon 1.3, with our own scripts for the force constants", "known_error": "In our test of r²SCAN near 300 K on 44 crystals that are bonded in three dimensions, it lay typically 13% above single crystals' measured values and 50% above polycrystals', and one in ten was off by a factor of 2."}, "notes": ["The conductivity is a mean over directions, for the perfect lattice as it is at 0 K, whether or not that survives to this temperature.", "The force constants were fitted to the forces in 102 randomly displaced supercells, without the long-range forces of Born charges, for which the crystal's gap in r²SCAN is too narrow.", "The strongest bonds set the cubic forces' share, which says little of a loosely held atom.", "The carriers' medians are weighted by the heat that each mode carries, and that of the free path needn't be the product of the other two. These medians follow whichever modes still carry the heat, so more scattering can raise them.", "Branches are counted from the lowest at each wavevector.", "The phonons' mesh has 2,890 wavevectors, and a listed mode's share of the heat is that of all its equivalent wavevectors together. The modes nearest Γ also stand for the longer waves that the mesh misses, so their shares, and those of the lowest frequencies, depend on the mesh.", "Tunnelling between branches is in the conductivity, and is left out of the shares of the heat and of the medians.", "The grains' walls are taken to scatter every phonon. The values by axis within one grain have the bulk crystal's tunnelling.", "Wavevectors q are in the reciprocal axes of the conventional cell.", "The remaining notes are on the crystal's structure and ground state.", "A real form can lie above another if it is made at high pressure or temperature. DFT can also misrank two forms, as r²SCAN puts rutile above anatase, and hcp Co above bcc."], "caution": "The crystal's structure or ground state is in some doubt; see the notes after the results.", "values": {"conductivity_W_per_m_K": 3.2, "conductivity_by_axis_W_per_m_K": {"a": 3.6, "b": 3.6, "c": 2.5}, "isotopically_pure_conductivity_W_per_m_K": 3.3, "conductivity_in_100_nm_grains_W_per_m_K": 2.3, "conductivity_by_axis_within_one_100_nm_grain_W_per_m_K": {"a": 2.8, "b": 2.8, "c": 1.4}, "frequency_below_which_heat_is_carried_in_100_nm_grains_cm-1": {"50%": 69, "90%": 205}, "percent_of_heat_by_the_lowest_three_branches_in_100_nm_grains": 59, "lattice_thermal_diffusivity_mm2_per_s": 1.8, "isochoric_heat_capacity_MJ_per_m3_K": 1.83, "heat_carriers": {"median_free_path_nm": 14, "median_speed_km_per_s": 2.1, "median_lifetime_ps": 7.3, "percent_of_heat_capacity_that_carries_half_the_heat": 1.9}, "frequency_below_which_heat_is_carried_cm-1": {"50%": 53, "90%": 132}, "percent_of_heat_by_frequency_cm-1": {"0 to 25": 25, "25 to 50": 20, "50 to 75": 24, "75 to 100": 14, "100 to 125": 6, "125 to 150": 4, "150 to 175": 1, "175 to 200": 0, "200 to 225": 1, "225 to 250": 2, "over 250": 5}, "percent_of_heat_by_branch": {"1": 10, "2": 29, "3": 31, "4": 6, "5": 7, "6": 4, "7 to 15": 14}, "modes_that_carry_the_most_heat": [{"branch": 3, "at": "q = (0, 0, 1/5)", "equivalent_wavevectors": 2, "frequency_cm-1": 23, "speed_km_per_s": 4.6, "lifetime_ps": 190, "percent_of_heat": 6.5}, {"branch": 3, "at": "q = (1/17, 0, 0)", "equivalent_wavevectors": 4, "frequency_cm-1": 25, "speed_km_per_s": 5.0, "lifetime_ps": 77, "percent_of_heat": 6.1}, {"branch": 2, "at": "q = (1/17, 0, 1/5)", "equivalent_wavevectors": 8, "frequency_cm-1": 20, "speed_km_per_s": 2.8, "lifetime_ps": 110, "percent_of_heat": 4.8}, {"branch": 3, "at": "q = (1/17, 0, 1/5)", "equivalent_wavevectors": 8, "frequency_cm-1": 30, "speed_km_per_s": 4.2, "lifetime_ps": 16, "percent_of_heat": 1.6}, {"branch": 1, "at": "q = (1/17, 1/17, 1/5)", "equivalent_wavevectors": 8, "frequency_cm-1": 22, "speed_km_per_s": 2.6, "lifetime_ps": 46, "percent_of_heat": 1.5}, {"branch": 3, "at": "q = (2/17, 1/17, 1/5)", "equivalent_wavevectors": 16, "frequency_cm-1": 52, "speed_km_per_s": 4.0, "lifetime_ps": 10, "percent_of_heat": 1.4}, {"branch": 2, "at": "q = (1/17, 1/17, 0)", "equivalent_wavevectors": 4, "frequency_cm-1": 22, "speed_km_per_s": 3.0, "lifetime_ps": 53, "percent_of_heat": 1.4}, {"branch": 2, "at": "q = (1/17, 0, 0)", "equivalent_wavevectors": 4, "frequency_cm-1": 11, "speed_km_per_s": 2.1, "lifetime_ps": 88, "percent_of_heat": 1.2}], "heat_capacity_weighted_anharmonic_linewidth_percent_of_frequency": 3.0, "cubic_forces_at_classical_thermal_displacements_percent_of_harmonic": 23, "four_phonon_percent_of_heat_carrying_phonons_scattering": 15, "tunnelling_percent_of_conductivity": 4}, "structure": {"cell": {"a": 4.002, "c": 13.279}, "sites": [["Ba", "2a", 0, 0, 0], ["Zn", "4d", 0, 0.5, 0.25], ["P", "4e", 0, 0, 0.3586]], "relaxed_in": "r²SCAN", "starting_structure": "a measured one from the Crystallography Open Database"}, "ground_state": {"method": "r²SCAN", "program": "dft", "energy_above_hull_meV_per_atom": 25, "magnetic_order": "none"}, "notes_on_the_results": {"notes": ["The conductivity would be 19% higher without four-phonon scattering, and 1% lower in the relaxation-time approximation.", "Our own correction for the longest sound waves, which phono3py's mesh samples poorly, gives 10% of the conductivity.", "Tunnelling isn't calculated again for the mean values without four-phonon scattering, with one isotope of each element and in grains, but is held at 0.12 W/(m K).", "By the fitted force constants, the lowest optical mode at Γ is 66 cm⁻¹, moving the atoms mostly perpendicular to c, with 58% of its kinetic energy on Ba and 35% on Zn; and the lowest mode of the waves that double the cell, at q = (1/2, 0, 1/2), is 42 cm⁻¹, moving the atoms mostly perpendicular to c, with 100% of its kinetic energy on Ba.", "A separate calculation of its harmonic spectrum, by frozen waves, found no imaginary mode at its own wavevectors.", "The remaining notes are on the crystal's structure and ground state.", "The crystal lies 25 meV per atom above another structure of this formula, one built by analogy with a form of BaZn₂As₂, in space group Pnma.", "In r²SCAN, a gap as narrow as this crystal's is often half the real one, or less."]}, "run_times": {"this_property": ["Drawing of randomly displaced supercells: 1 s on 4 vCPUs (Intel Xeon).", "r²SCAN single point, 106 runs: from 7 s (20 atoms, 45 k-points) to 44 s (30 atoms, 80 k-points) on 16 vCPUs, summing to 26 min.", "phono3py and FourPhonon, phonon Boltzmann transport with three-phonon scattering and randomly sampled four-phonon processes, after a fit of force constants to given forces (5 atoms, 2,890 three-phonon q-points): 1.9 min on 16 vCPUs (Intel Xeon).", "Together these used 7.6 vCPU-hours."]}}